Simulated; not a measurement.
{"formula": "C15H10BrHgI2N3O", "space_group": "P2_1/m", "property": "orbital make-up of the electronic states", "method": {"name": "r²SCAN+rVV10, with Löwdin's projections of the states", "program": "our DFT code", "known_error": "In our tests on 61 crystals, our DFT code and VASP agreed within 0.05 eV on a centre and 1 point on a share nine times in ten, but another choice of orbitals often changes a share by 10 to 60% of itself, and typically moves a centre by 0.1 eV, or by 0.3 for an early metal's d and 0.7 for a metal's p."}, "notes": ["Our DFT code projects the states on free atoms' orbitals, made orthogonal by Löwdin's method, and our own script averages over energy, so counts and shares are approximate.", "A shell's centre is the mean energy of the middle 80% of its filled states, over all its element's atoms, and its marks are the means around their 10% and 90% points. Its count includes its share of the bonds, so a formally empty shell has one too.", "What a shell has below the lowest energy that is counted, as in the 2s bands of N, O and F, is left out, so its count can be short.", "Energies are from the valence-band top, and states are counted down to −12 eV, or −17 for Hg 5d. A shell may have gaps between its marks, so its centre is a mean and needn't be a level. Weight in a distant band can pull a mark far out, and the centre too.", "The shares of the highest filled and the lowest empty state are means over any states that are degenerate with them. Those within 0.3 eV can differ, since a flatter band nearby can outweigh that state.", "The rest of the states lies in shells that aren't named, such as most elements' outer s, or in no orbital, as between the atoms. Most metals' empty p shells aren't projected on, so their neighbours' counts and shares take in part of that weight.", "These states are calculated without spin–orbit coupling, which would split Br 4p, Hg 5d and I 5p.", "The remaining notes are on the crystal's structure and ground state.", "In a crystal of molecules, the gap in r²SCAN+rVV10 was typically 35 to 45% narrower than by G₀W₀ in our tests."], "structure": {"cell": {"a": 10.084, "b": 6.479, "c": 13.03, "beta": 91.14}, "sites": [["Hg", "2e", 0.0016, 0.25, 0.1238], ["C", "2e", 0.0889, 0.25, 0.6792], ["C", "2e", 0.1371, 0.25, 0.5789], ["C", "2e", 0.1764, 0.25, 0.7613], ["C", "2e", 0.2715, 0.25, 0.5628], ["C", "2e", 0.3148, 0.25, 0.7476], ["C", "2e", 0.3649, 0.25, 0.6453], ["C", "2e", 0.408, 0.25, 0.8304], ["C", "2e", 0.5054, 0.25, 0.6311], ["C", "2e", 0.5419, 0.25, 0.8147], ["C", "2e", 0.555, 0.25, 0.2288], ["C", "2e", 0.5913, 0.25, 0.715], ["C", "2e", 0.6742, 0.25, 0.379], ["C", "2e", 0.6761, 0.25, 0.4944], ["C", "2e", 0.6724, 0.25, 0.1745], ["C", "2e", 0.792, 0.25, 0.3256], ["O", "2e", 0.7792, 0.25, 0.5451], ["N", "2e", 0.55, 0.25, 0.5308], ["N", "2e", 0.5559, 0.25, 0.3305], ["N", "2e", 0.7897, 0.25, 0.2231], ["H", "2e", -0.0173, 0.25, 0.6909], ["H", "2e", 0.0683, 0.25, 0.514], ["H", "2e", 0.1399, 0.25, 0.8388], ["H", "2e", 0.3036, 0.25, 0.4839], ["H", "2e", 0.4592, 0.25, 0.1895], ["H", "2e", 0.4815, 0.25, 0.4728], ["H", "2e", 0.6106, 0.25, 0.8796], ["H", "2e", 0.672, 0.25, 0.0912], ["H", "2e", 0.6971, 0.25, 0.7034], ["H", "2e", 0.8876, 0.25, 0.3651], ["I", "2e", 0.1783, 0.25, 0.2753], ["I", "2e", 0.8867, 0.25, 0.9382], ["Br", "2e", 0.3484, 0.25, 0.9685]], "relaxed_in": "r²SCAN+rVV10", "starting_structure": "a measured one from the Crystallography Open Database"}, "values": {"filled_shells": {"Hg 5d": {"electrons_per_atom": 9.9, "centre_eV": -6.41, "lower_mark_eV": -6.9, "upper_mark_eV": -5.6}, "C 2p": {"electrons_per_atom": 2.6, "centre_eV": -5.29, "lower_mark_eV": -9.6, "upper_mark_eV": -1.4}, "O 2p": {"electrons_per_atom": 4.6, "centre_eV": -3.45, "lower_mark_eV": -6.7, "upper_mark_eV": -1.0}, "N 2p": {"electrons_per_atom": 3.4, "centre_eV": -5.16, "lower_mark_eV": -9.8, "upper_mark_eV": -1.5}, "H 1s": {"electrons_per_atom": 0.7, "centre_eV": -6.32, "lower_mark_eV": -9.9, "upper_mark_eV": -3.5}, "I 5p": {"electrons_per_atom": 5.4, "centre_eV": -1.55, "lower_mark_eV": -3.7, "upper_mark_eV": -0.7}, "Br 4p": {"electrons_per_atom": 5.0, "centre_eV": -2.77, "lower_mark_eV": -5.8, "upper_mark_eV": -1.5}}, "shares_within_0.3_eV_of_the_valence_band_top_percent": {"C 2p": 68, "N 2p": 11, "Br 4p": 10, "O 2p": 5, "I 5p": 4, "the rest": 1}, "shares_within_0.3_eV_of_the_conduction_band_bottom_percent": {"C 2p": 43, "N 2p": 36, "O 2p": 6, "I 5p": 5, "the rest": 9}, "shares_of_the_highest_filled_state_percent": {"C 2p": 69, "N 2p": 14, "Br 4p": 8, "I 5p": 5, "O 2p": 3, "the rest": 1}, "shares_of_the_lowest_empty_state_percent": {"C 2p": 44, "N 2p": 44, "O 2p": 7, "the rest": 4}}, "ground_state": {"method": "r²SCAN+rVV10", "program": "our DFT code", "energy_above_hull_meV_per_atom": 261, "magnetic_order": "none"}, "notes_on_the_results": {"notes": ["The remaining notes are on the crystal's structure and ground state.", "Its volume ends 5% smaller than in the measured structure from which it began. The calculation leaves out thermal and zero-point expansion."]}, "run_times": {"this_property": ["Our DFT code, r²SCAN+rVV10 single point with density of states (66 atoms, 36 k-points, 270-point k-mesh for the density of states): 4.7 min on 16 vCPUs (Intel Xeon)."]}}